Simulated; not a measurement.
{"formula": "Ti4MnGa3", "space_group": "Pmm2", "property": "electric field gradients and quadrupole couplings", "method": {"name": "r²SCAN", "program": "dft", "known_error": "In our tests on 74 crystals, none a known magnet or with a U, 83 quadrupole couplings lay typically 10% from the measured ones, but small ones can be far off, and in four salts with nearly degenerate d orbitals Fe's Mössbauer splittings were mostly 1.6 to 3 times too large."}, "notes": ["The gradients are for atoms at rest. Vzz is the tensor's principal value of largest size. A coupling is the size of eQVzz/h, for the isotope's tabulated quadrupole moment Q (Stone, IAEA, INDC(NDS)-0833, 2021). A site's number counts its element's sites in the structure's order.", "The gradients are those of the magnetic state, whose order, uneven filling of the orbitals or slight distortion can give a site a gradient or an asymmetry that the structure's symmetry forbids. Where it makes a site's atoms differ, the largest is given. An NQR line leaves out the hyperfine field of that order, which would split it.", "The remaining notes are on the crystal's structure and ground state.", "r²SCAN can give a metal moments that are too large, or that the real one lacks, and can choose the wrong order."], "caution": "Some of these results are doubtful; see the notes after them.", "structure": {"cell": {"a": 3.098, "b": 4.058, "c": 10.099}, "sites": [["Ti", "1a", 0, 0, 0], ["Ti", "1b", 0, 0.5, 0.3276], ["Ti", "1c", 0.5, 0, 0.5083], ["Ti", "1d", 0.5, 0.5, 0.8182], ["Mn", "1a", 0, 0, 0.7429], ["Ga", "1b", 0, 0.5, 0.5898], ["Ga", "1c", 0.5, 0, 0.2428], ["Ga", "1d", 0.5, 0.5, 0.0875]], "relaxed_in": "r²SCAN", "starting_structure": "a guess, made by putting other elements into a known structure and scaling its cell"}, "values": {"sites": {"Ti1": {"Vzz_1e21_V_per_m2": -3.02, "asymmetry": 0.66, "isotope": "49Ti", "quadrupole_coupling_size_MHz": 18.0, "highest_NQR_line_MHz": 3.69}, "Ti2": {"Vzz_1e21_V_per_m2": -3.12, "asymmetry": 0.61, "isotope": "49Ti", "quadrupole_coupling_size_MHz": 18.7, "highest_NQR_line_MHz": 3.84}, "Ti3": {"Vzz_1e21_V_per_m2": -2.52, "asymmetry": 0.93, "isotope": "49Ti", "quadrupole_coupling_size_MHz": 15.1, "highest_NQR_line_MHz": 2.93}, "Ti4": {"Vzz_1e21_V_per_m2": 2.42, "asymmetry": 0.53, "isotope": "49Ti", "quadrupole_coupling_size_MHz": 14.5, "highest_NQR_line_MHz": 3.01}, "Mn": {"Vzz_1e21_V_per_m2": 1.72, "asymmetry": 0.19, "isotope": "55Mn", "quadrupole_coupling_size_MHz": 13.7, "highest_NQR_line_MHz": 4.08}, "Ga1": {"Vzz_1e21_V_per_m2": 9.85, "asymmetry": 0.11, "Vzz_axis": "along a", "isotope": "69Ga", "quadrupole_coupling_size_MHz": 40.7, "highest_NQR_line_MHz": 20.4}, "Ga2": {"Vzz_1e21_V_per_m2": 5.04, "asymmetry": 0.07, "Vzz_axis": "along a", "isotope": "69Ga", "quadrupole_coupling_size_MHz": 20.9, "highest_NQR_line_MHz": 10.4}, "Ga3": {"Vzz_1e21_V_per_m2": 5.06, "asymmetry": 0.17, "Vzz_axis": "along a", "isotope": "69Ga", "quadrupole_coupling_size_MHz": 20.9, "highest_NQR_line_MHz": 10.5}}}, "ground_state": {"method": "r²SCAN", "program": "dft", "energy_above_hull_meV_per_atom": 114, "magnetic_order": "ferrimagnetic"}, "notes_on_the_results": {"notes": ["By Löwdin's projections, Ga1's p orbital along the axis of Vzz holds 0.78 electrons, and the two across it 1.02 each on average; Ga2's p orbital along the axis of Vzz holds 0.79 electrons, and the two across it 0.88 each on average; Ga3's p orbital along the axis of Vzz holds 0.80 electrons, and the two across it 0.89 each on average. These counts move charge from anions to cations, so they compare only between sites with like neighbours, and to about 0.03 electron. In our tests such counts followed large changes of a gradient, but not always those of about 10%.", "At Ti1, Ti2, Ti3, Ti4 and Mn, a coarser mesh of k-points may change the gradient by up to a quarter, or by 0.04 × 10²¹ V/m² where it is small.", "Where the asymmetry is near 1, Vzz's sign and axis say little.", "The remaining notes are on the crystal's structure and ground state.", "The crystal's relaxation moved far from the starting structure.", "The crystal lies 114 meV per atom above another structure of this formula, one from our own calculations in space group I4/mcm."]}, "run_times": {"this_property": ["r²SCAN single point with electric field gradients, 2 runs (8 atoms, spin-polarised): 2.2 min (1,408 k-points) and 3.5 min (3,060 k-points) on 16 vCPUs (AMD EPYC).", "r²SCAN single point (8 atoms, 768 k-points, spin-polarised): 75 s on 16 vCPUs (AMD EPYC).", "Together these used 1.8 vCPU-hours."]}}